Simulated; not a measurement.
{"film": "amorphous Ga–Zn oxide (Ga:Zn = 5:1)", "defect": "one added H", "series": "Added H atoms in amorphous Ga–Zn oxide (Ga:Zn = 5:1), from site to site", "method": "Plane-wave PAW DFT in our DFT code, at the one k-point (¼, ¼, ¼) and at the film's own fixed lattice. r²SCAN found the structures, with the middle of a smooth cutoff at 330 eV in the searches and then at 540 eV. HSE06, DD-PBE0 and HISS are single points at those structures, at 510 eV. DD-PBE0 has 1/ε∞ = 0.309 of exact exchange, by the film's calculated ε∞, and HISS is a double range-separated hybrid. An even number of electrons was relaxed without spin, and then tested for a lower magnetic state in r²SCAN, but in the hybrids only at saddles with a narrow gap. \"HSE06, relaxed\" is no single point, but has each structure converged again in HSE06. At each charge DFT relaxed starting structures about the site, and for a full shell that stayed there a learned potential proposed more. The lowest form at the site was taken, which needn't be the lowest in the cell. Where hops were searched, it then settled, step by step, into any lower minimum that it reaches with its electrons kept, either over less than 0.2 eV or, if that minimum is no hop away, by a way no higher than its lowest hop. Values are for the settled form unless they say otherwise. H was searched throughout one sphere, of radius 3.5 Å about an O, so its forms lie at different places. At +1 it's a hydroxyl. At −1 it was searched as H⁻ on metal, and separately as a hydroxyl beside two electrons that metals trap within 4.2 Å of the H, and a level takes the lower of those in each method unless it says otherwise. That second search mostly began by drawing two metals together as the O between them made way. It had no learned potential, hops or settling, so how fast its form arises is unknown, and charge 0 wasn't started from it. A hop moves an O or H by over 1.5 Å to another site, or changes what an H is bonded to. It keeps any trapped electrons at every minimum and saddle on its way, and in r²SCAN has a barrier back of at least 0.15 eV. Its barrier is r²SCAN's highest saddle over the start, with no zero-point energy or correction for images. Where it has several, those within 0.1 eV of that one were tested too, and some lower ones, as where its prefactor is large. Its rate adds the waiting time over any of them that lengthens the wait by a quarter or more in some method. An untested one may still be the slowest. A rate is along that one way, and counts no time in any minimum but the start. A hop's end may fall further. A single hop may be undone, so these aren't the activation energies of diffusion. Climbing-image nudged elastic bands (NEBs) ran towards the likeliest neighbouring minima. A saddle was sought at each hump, and any that converged was relaxed down both sides, until saddles, or NEBs with no hump, joined the two ends, or a few rounds had run. The lowest hops found are given, with each sort of end in turn. Rates are from harmonic transition-state theory with quantum modes and no thermal expansion, times Skodje and Truhlar's tunnelling factor for a parabolic barrier. A prefactor is one saddle's rate divided by exp(−barrier/kT), so it includes the zero-point energy, which the barrier leaves out. Every method's rate has r²SCAN's prefactor, in which any other mode within 15 cm⁻¹ of zero counts as 15. The modes are the whole cell's, at the lower cutoff. Structures and charges are r²SCAN's. In, Ga and Zn count as bonded to O within 2.65, 2.35 and 2.5 Å, and to H within 2.45, 2.2 and 2.25. A bond to O is broken or made if it passes that by 0.15 Å on both sides. Coordinates are in Å from the O, the vacant site, the H or the middle of two H.", "film's_making": "The film is modelled by 8 cubic, periodic and stoichiometric cells of 174 atoms, with no surface and no hydrogen of their own. A learned potential cooled each from a melt, at 10 K/ps from 1,900 to 700 K, at no pressure. r²SCAN relaxed the cells to zero pressure, though a cube keeps a shear stress of about 1 GPa, and aged them: it put a vacancy (neutral, and +2) or a proton at each O, or a hydride beside each metal atom, relaxed, undid that and relaxed again, and kept any form that was over 0.04 eV lower with no O–O or metal–metal bond. A wider search can still find lower ones. A sputtered or ALD film isn't made so, and its structure may differ.", "known_errors": "At 34 sites r²SCAN's search was repeated with twice the effort and another seed. Of their 50 lowest barriers, 37 stayed within 0.05 eV. The rest moved by a median of 24%, and three several-fold, mostly as the defect began in another form. At the full cutoff and with opposite finite differences, 12 hops' r²SCAN prefactors moved by 0.08 of a decade (root mean square; 20%), but the harmonic approximation itself wasn't tested. Converged again in cells eight times as large, in r²SCAN at the lower cutoff, 61 barriers moved by 0.10 eV (root mean square; 12% of their mean), and most where the defect rearranges the film widely. Nine more had saddles whose filled level lay over r²SCAN's conduction edge or within 0.3 eV of it, and at least four of those ionised. Even with their electrons kept at the defect, the nine fell by 25% on average (17% in HSE06 at those structures), and two by over 75%. At the same structures, 31 r²SCAN barriers differed in VASP by 0.05 eV (root mean square; 6%). Against the RPA at the same structures, 36 barriers of defects with H were on average 12% lower in r²SCAN, and 7 to 8% in HSE06 and DD-PBE0, while HISS's scattered by 12%. For 24 of bare vacancies, the root mean square difference was 5% in HSE06 and DD-PBE0, 10% in r²SCAN and 14% in HISS. ", "lab_check": "We found no measurement of single hops in a film, or of H⁻'s, so only H⁺'s long-range diffusion was tested. For H⁺ in crystalline In₂O₃, HSE06's diffusivity at 450 °C was 6 times the measured one, within our bar of 30 times, but its activation energy was 44% (0.21 eV) too high, which misses our bar of 25%. In amorphous InGaZnO₄, HSE06's diffusivity (a geometric mean of eight cells) was off from four measured ones by a factor of 12 (from the logarithms' root mean square), within the bar of 30, being about 12 times too low at 100 °C and 19 times too high at 400. Its activation energy was 54% (0.44 eV) over the slope through those four, which misses the bar of 25%, and the other methods' were 46 to 68% over. The search was widened after the first comparison, in which HSE06 had a factor of 14 and 61%. The four are from one study, by way of a later paper's figure, of films rich in H whose ratio we took to be 1:1:1, and don't lie on one line: deuterium's slope up to 200 °C is 0.89 eV, and H's from 300 °C is 1.29. In crystalline ZnO, where we set no bar as measured slopes disagree, HSE06's diffusivity at 300 °C was about 85 times two measured ones, which traps may lower. Models of films' anneals and transistors' drift that were built on like calculations have missed their tests against measurements.", "cell": {"atoms": "Ga60 Zn12 O102", "side_Å": 12.83, "film's_density_g/cm³": 5.2}, "site": "cell 3, site 92, an O that was chosen at random, apart from its cell's others", "charges": [{"charge": "+1", "start": {"hydrogen_is": "a hydroxyl", "hydrogen": [{"nearest_O_Å": 0.968, "next_O_Å": 2.68, "between_those_O_Å": 3.4, "nearest_O's_metals": "Ga at 1.89 Å (4 O), Ga at 1.94 Å (4 O)", "Bader_charge_e": 0.63}]}, "search": "15 relaxations at neighbouring places, 29 NEBs and 31 saddles", "hops": [{"hop": "the proton moves to another O", "saddles_on_the_way": 1, "H_moves_Å": [1.71], "film's_change": {"furthest_move": "O by 0.28 Å"}, "saddle": {"its_unstable_mode_moves_most": "H", "hydrogen": [{"nearest_O_Å": 1.255, "next_O_Å": 1.29, "between_those_O_Å": 2.53, "nearest_O's_metals": "Ga at 1.85 Å (4 O), Ga at 1.93 Å (4 O)", "Bader_charge_e": 0.63}], "atoms_within_3.5_Å_of_the_moving_H_xyz": "H 0.00 0.00 0.00; O -0.26 0.33 1.18; O 0.53 -0.16 -1.17; Ga 1.43 0.38 1.94; Ga 0.79 1.57 -1.69; O -0.95 -2.43 -1.05; O -0.91 2.27 -1.58; Zn 2.02 -1.46 -1.77; Ga -0.91 -1.23 -2.65; Ga -1.42 0.37 2.73; O 1.25 2.82 -0.39; O 2.35 -1.21 1.73; O -2.38 0.00 -2.38; O 2.92 1.33 1.34", "imaginary_wavenumber_cm⁻¹": 1292}, "end": {"hydrogen_is": "a hydroxyl", "hydrogen": [{"nearest_O_Å": 0.977, "next_O_Å": 2.31, "between_those_O_Å": 3.17, "nearest_O's_metals": "Ga at 1.86 Å (4 O), Zn at 2.15 Å (5 O)", "Bader_charge_e": 0.62}]}, "end_over_the_start_eV": {"r²SCAN": 0.22, "HSE06": 0.26, "DD-PBE0": 0.3, "HISS": 0.39, "HSE06, relaxed": 0.26}, "barrier_eV": {"r²SCAN": 0.75, "HSE06": 0.82, "DD-PBE0": 0.91, "HISS": 1.06, "HSE06, relaxed": 0.82}, "barrier's_range_across_methods": {"eV": 0.31, "percent_of_their_mean": 36}, "zero-point_change_eV": -0.17, "rates": {"100 °C": {"prefactor_THz": 1200.0, "log10_of_the_rate_per_second": {"r²SCAN": 5.0, "HSE06": 4.0, "DD-PBE0": 2.7, "HISS": 0.8, "HSE06, relaxed": 4.0}, "range_in_decades": 4.2, "H's_rate_over_D's": 7.9}, "250 °C": {"prefactor_THz": 150.0, "log10_of_the_rate_per_second": {"r²SCAN": 7.0, "HSE06": 6.3, "DD-PBE0": 5.4, "HISS": 4.0, "HSE06, relaxed": 6.3}, "range_in_decades": 3.0, "H's_rate_over_D's": 3.8}, "400 °C": {"prefactor_THz": 57.0, "log10_of_the_rate_per_second": {"r²SCAN": 8.2, "HSE06": 7.6, "DD-PBE0": 6.9, "HISS": 5.8, "HSE06, relaxed": 7.6}, "range_in_decades": 2.3, "H's_rate_over_D's": 2.8}}}, {"hop": "the proton moves to another O", "saddles_on_the_way": 1, "H_moves_Å": [1.86], "film's_change": {"furthest_move": "Ga by 0.35 Å", "bonds_made": "1 Ga–O"}, "saddle": {"its_unstable_mode_moves_most": "H", "hydrogen": [{"nearest_O_Å": 1.241, "next_O_Å": 1.33, "between_those_O_Å": 2.55, "nearest_O's_metals": "Ga at 1.97 Å (4 O), Ga at 2.02 Å (4 O), Ga at 2.05 Å (5 O)", "Bader_charge_e": 0.63}], "atoms_within_3.5_Å_of_the_moving_H_xyz": "H 0.00 0.00 0.00; O -0.07 0.65 -1.05; O 0.34 -0.49 1.19; Ga 0.39 2.41 -0.12; Ga 1.76 0.32 -1.68; O -1.01 2.00 1.08; O 1.62 -1.47 -1.75; O 2.14 1.76 -0.56; Ga 2.09 -0.81 1.78; Ga -0.65 -0.68 2.81; Ga -1.16 0.51 -2.74; O -1.47 -1.27 -2.37; Zn -3.10 -0.95 -1.09; Ga -2.81 1.79 0.95", "imaginary_wavenumber_cm⁻¹": 1323}, "end": {"hydrogen_is": "a hydroxyl", "hydrogen": [{"nearest_O_Å": 0.977, "next_O_Å": 2.39, "between_those_O_Å": 2.66, "nearest_O's_metals": "Ga at 1.96 Å (4 O), Ga at 2.10 Å (5 O), Ga at 2.17 Å (5 O)", "Bader_charge_e": 0.61}]}, "end_over_the_start_eV": {"r²SCAN": 0.35, "HSE06": 0.39, "DD-PBE0": 0.42, "HISS": 0.52, "HSE06, relaxed": 0.37}, "barrier_eV": {"r²SCAN": 0.9, "HSE06": 1.02, "DD-PBE0": 1.15, "HISS": 1.36, "HSE06, relaxed": 1.02}, "barrier's_range_across_methods": {"eV": 0.46, "percent_of_their_mean": 42}, "zero-point_change_eV": -0.18, "rates": {"100 °C": {"prefactor_THz": 1500.0, "log10_of_the_rate_per_second": {"r²SCAN": 3.1, "HSE06": 1.4, "DD-PBE0": -0.4, "HISS": -3.2, "HSE06, relaxed": 1.3}, "range_in_decades": 6.2, "H's_rate_over_D's": 8.2}, "250 °C": {"prefactor_THz": 160.0, "log10_of_the_rate_per_second": {"r²SCAN": 5.6, "HSE06": 4.4, "DD-PBE0": 3.1, "HISS": 1.1, "HSE06, relaxed": 4.3}, "range_in_decades": 4.4, "H's_rate_over_D's": 3.8}, "400 °C": {"prefactor_THz": 60.0, "log10_of_the_rate_per_second": {"r²SCAN": 7.1, "HSE06": 6.1, "DD-PBE0": 5.1, "HISS": 3.6, "HSE06, relaxed": 6.1}, "range_in_decades": 3.4, "H's_rate_over_D's": 2.8}}}, {"hop": "the proton moves to another O", "saddles_on_the_way": 1, "H_moves_Å": [1.98], "film's_change": {"furthest_move": "O by 0.28 Å"}, "saddle": {"its_unstable_mode_moves_most": "H", "hydrogen": [{"nearest_O_Å": 1.239, "next_O_Å": 1.32, "between_those_O_Å": 2.55, "nearest_O's_metals": "Ga at 1.86 Å (4 O), Ga at 1.99 Å (4 O)", "Bader_charge_e": 0.63}], "atoms_within_3.5_Å_of_the_moving_H_xyz": "H 0.00 0.00 0.00; O -0.18 -0.91 -0.82; O 0.18 0.99 0.85; Ga -1.98 -1.39 -0.69; Ga 1.93 1.25 1.41; Ga 1.04 -2.45 -0.50; O 0.92 -2.19 1.35; O 1.32 0.81 -2.27; Ga -0.81 1.39 2.44; O -3.08 -0.03 -0.22; Ga -0.31 0.24 -3.08; O 2.97 -0.29 1.25; O -2.01 -2.53 0.76; Ga -0.68 -2.70 2.10", "imaginary_wavenumber_cm⁻¹": 1222}, "end": {"hydrogen_is": "a hydroxyl", "hydrogen": [{"nearest_O_Å": 0.983, "next_O_Å": 2.1, "between_those_O_Å": 2.62, "nearest_O's_metals": "Ga at 1.90 Å (4 O), Ga at 2.06 Å (4 O)", "Bader_charge_e": 0.63}]}, "end_over_the_start_eV": {"r²SCAN": 0.68, "HSE06": 0.69, "DD-PBE0": 0.7, "HISS": 0.76, "HSE06, relaxed": 0.66}, "barrier_eV": {"r²SCAN": 1.08, "HSE06": 1.11, "DD-PBE0": 1.17, "HISS": 1.27, "HSE06, relaxed": 1.1}, "barrier's_range_across_methods": {"eV": 0.19, "percent_of_their_mean": 17}, "zero-point_change_eV": -0.12, "rates": {"100 °C": {"prefactor_THz": 410.0, "log10_of_the_rate_per_second": {"r²SCAN": 0.0, "HSE06": -0.4, "DD-PBE0": -1.2, "HISS": -2.6, "HSE06, relaxed": -0.3}, "range_in_decades": 2.6, "H's_rate_over_D's": 6.9}, "250 °C": {"prefactor_THz": 74.0, "log10_of_the_rate_per_second": {"r²SCAN": 3.5, "HSE06": 3.2, "DD-PBE0": 2.6, "HISS": 1.6, "HSE06, relaxed": 3.3}, "range_in_decades": 1.9, "H's_rate_over_D's": 3.6}, "400 °C": {"prefactor_THz": 33.0, "log10_of_the_rate_per_second": {"r²SCAN": 5.4, "HSE06": 5.2, "DD-PBE0": 4.8, "HISS": 4.0, "HSE06, relaxed": 5.3}, "range_in_decades": 1.4, "H's_rate_over_D's": 2.7}}}]}, {"charge": "−1", "start": {"hydrogen_is": "H on metal", "hydrogen": [{"nearest_O_Å": 2.376, "its_metals": "Ga at 1.63 Å (4 O), Ga at 1.65 Å (4 O)", "Bader_charge_e": -0.46}]}, "search": "22 relaxations at neighbouring places, 15 NEBs and 21 saddles", "hops": [{"hop": "from H on metal to a hydroxyl", "saddles_on_the_way": 2, "H_moves_Å": [1.66], "film's_change": {"furthest_move": "O by 0.85 Å", "move_over_0.5_Å": "1 O and 1 Ga", "bonds_broken": "1 Ga–O", "bonds_made": "1 Zn–O"}, "saddle": {"its_unstable_mode_moves_most": "H", "hydrogen": [{"nearest_O_Å": 1.441, "next_O_Å": 2.55, "between_those_O_Å": 3.01, "nearest_O's_metals": "Ga at 1.81 Å (4 O), Zn at 1.90 Å (4 O)", "its_metals": "Ga at 1.66 Å (3 O)", "Bader_charge_e": -0.01}], "atoms_within_3.5_Å_of_the_moving_H_xyz": "H 0.00 0.00 0.00; O -1.01 0.98 -0.28; Ga 1.50 -0.70 0.19; O 1.50 0.76 -1.92; Ga -0.13 2.54 -0.57; Zn -2.13 1.04 1.26; Ga -0.52 -1.83 1.92; O 1.29 -1.95 1.60; Ga -1.11 -2.18 -1.50; O -1.34 -2.55 0.37; O 1.07 2.66 0.84; O -1.62 -0.48 2.47; O 3.04 0.30 0.65; O 0.40 -2.24 -2.44; O 2.69 -1.79 -0.99; O -2.45 -1.06 -2.12", "imaginary_wavenumber_cm⁻¹": 666}, "end": {"hydrogen_is": "a hydroxyl", "hydrogen": [{"nearest_O_Å": 0.994, "next_O_Å": 2.49, "between_those_O_Å": 3.01, "nearest_O's_metals": "Ga at 1.85 Å (4 O), Zn at 1.98 Å (4 O)", "Bader_charge_e": 0.51}], "trapped_electrons": {"of_the_highest_filled_level": "Ga with 3 O has 24% (and gains 0.93 e), Ga with 4 O has 7% (and gains 0.22 e)", "closest_of_those_metals": "Ga–Ga at 2.88 Å, against 3.13 in the perfect film"}}, "end_over_the_start_eV": {"r²SCAN": 0.28, "HSE06": 0.22, "DD-PBE0": 0.26, "HISS": 0.38, "HSE06, relaxed": 0.21}, "barrier_eV": {"r²SCAN": 0.66, "HSE06": 0.69, "DD-PBE0": 0.73, "HISS": 0.81, "HSE06, relaxed": 0.69}, "barrier's_range_across_methods": {"eV": 0.15, "percent_of_their_mean": 20}, "zero-point_change_eV": -0.08, "other_saddles_that_slow_it": [{"over_r²SCAN's_highest_eV": {"r²SCAN": -0.11, "HSE06": -0.14, "DD-PBE0": -0.17, "HISS": -0.22}, "imaginary_wavenumber_cm⁻¹": 65, "zero-point_change_eV": -0.02, "prefactor_THz": {"100 °C": 6.0, "250 °C": 5.3, "400 °C": 5.0}}], "rates": {"100 °C": {"prefactor_THz": 76.0, "log10_of_the_rate_per_second": {"r²SCAN": 4.8, "HSE06": 4.5, "DD-PBE0": 4.0, "HISS": 3.0, "HSE06, relaxed": 4.4}, "range_in_decades": 1.8, "H's_rate_over_D's": 2.0}, "250 °C": {"prefactor_THz": 39.0, "log10_of_the_rate_per_second": {"r²SCAN": 7.0, "HSE06": 6.8, "DD-PBE0": 6.5, "HISS": 5.8, "HSE06, relaxed": 6.8}, "range_in_decades": 1.2, "H's_rate_over_D's": 1.5}, "400 °C": {"prefactor_THz": 29.0, "log10_of_the_rate_per_second": {"r²SCAN": 8.2, "HSE06": 8.1, "DD-PBE0": 7.9, "HISS": 7.4, "HSE06, relaxed": 8.1}, "range_in_decades": 0.9, "H's_rate_over_D's": 1.4}}, "notes": ["Its rates, and H's over D's (in r²SCAN), count the other saddle given too, while the barrier and the prefactor beside them are those of r²SCAN's highest alone. A height over it is from single points at both saddles, as the search left them, with spin tested only at a narrow gap. Relaxed HSE06 takes HSE06's."]}, {"hop": "H moves among the metals", "saddles_on_the_way": 1, "H_moves_Å": [2.03], "film's_change": {"furthest_move": "O by 1.70 Å", "move_over_0.5_Å": "4 O, 1 Zn and 1 Ga", "bonds_broken": "2 Ga–O and 1 Zn–O", "bonds_made": "2 Ga–O"}, "saddle": {"its_unstable_mode_moves_most": "H", "hydrogen": [{"nearest_O_Å": 2.046, "its_metals": "Ga at 1.68 Å (4 O), Ga at 2.00 Å (5 O)", "Bader_charge_e": -0.49}], "atoms_within_3.5_Å_of_the_moving_H_xyz": "H 0.00 0.00 0.00; Ga -0.19 -1.25 -1.10; Ga 1.93 0.50 -0.16; O 0.66 1.93 0.14; Ga 0.32 -1.02 1.95; O -0.40 -2.12 0.64; Zn -0.92 1.85 1.30; O 1.60 -1.08 -1.51; O -1.52 -0.19 -2.03; O 2.07 -0.80 1.40; O -0.75 0.35 2.53; Ga -2.69 0.94 -1.05; O -2.32 2.40 0.04; O -3.34 -0.01 0.48; O 2.47 1.49 -1.83", "imaginary_wavenumber_cm⁻¹": 85}, "end": {"hydrogen_is": "H on metal", "hydrogen": [{"nearest_O_Å": 2.289, "its_metals": "Ga at 1.66 Å (4 O), Zn at 2.07 Å (4 O), Ga at 2.15 Å (5 O)", "Bader_charge_e": -0.47}]}, "end_over_the_start_eV": {"r²SCAN": 0.78, "HSE06": 0.8, "DD-PBE0": 0.79, "HISS": 0.79, "HSE06, relaxed": 0.8}, "barrier_eV": {"r²SCAN": 0.97, "HSE06": 0.96, "DD-PBE0": 0.95, "HISS": 0.99, "HSE06, relaxed": 0.97}, "barrier's_range_across_methods": {"eV": 0.04, "percent_of_their_mean": 4}, "zero-point_change_eV": -0.02, "rates": {"100 °C": {"prefactor_THz": 4.9, "log10_of_the_rate_per_second": {"r²SCAN": -0.4, "HSE06": -0.3, "DD-PBE0": -0.2, "HISS": -0.7, "HSE06, relaxed": -0.3}, "range_in_decades": 0.5, "H's_rate_over_D's": 1.2}, "250 °C": {"prefactor_THz": 4.2, "log10_of_the_rate_per_second": {"r²SCAN": 3.3, "HSE06": 3.4, "DD-PBE0": 3.4, "HISS": 3.1, "HSE06, relaxed": 3.3}, "range_in_decades": 0.4, "H's_rate_over_D's": 1.1}, "400 °C": {"prefactor_THz": 3.9, "log10_of_the_rate_per_second": {"r²SCAN": 5.3, "HSE06": 5.4, "DD-PBE0": 5.4, "HISS": 5.2, "HSE06, relaxed": 5.4}, "range_in_decades": 0.3, "H's_rate_over_D's": 1.1}}}]}], "note_on_the_runs": "A run of rough relaxations has up to four, with the time of all and the steps of the longest.", "run_times": ["rough r²SCAN relaxations of a search, in our DFT code, 10 runs (175 atoms): 334 to 1,247 s each on 4 vCPUs (AMD EPYC, Intel Xeon).", "rough r²SCAN bands, with their saddles and descents, in our DFT code, 38 runs (175 atoms): 184 to 16,924 s each on 4 vCPUs (AMD EPYC, Intel Xeon).", "rough r²SCAN bands, with their saddles and descents, in our DFT code, 5 runs (175 atoms): 709 to 1,708 s each on 8 vCPUs (AMD EPYC 9755).", "r²SCAN saddle search and single point, in our DFT code, 5 runs (175 atoms): 13 to 18 s each on one H100.", "single points in HSE06, DD-PBE0, HISS, with the search for lower states, in our DFT code, 10 runs (175 atoms): 37 to 52 s each on one H100.", "HSE06 saddle search and single point, in our DFT code, 5 runs (175 atoms): 24 to 28 s each on one H100.", "r²SCAN relaxation and single point, in our DFT code, 5 runs (175 atoms): 12 to 13 s each on one H100.", "HSE06 relaxation and single point, in our DFT code, 5 runs (175 atoms): 21 to 25 s each on one H100.", "the whole cell's rough r²SCAN force constants, by finite differences, in our DFT code, 8 runs (175 atoms): 167 to 223 s each on one H100.", "rough r²SCAN bands, with their saddles and descents, in our DFT code (175 atoms): 41 s on one H100.", "single points in r²SCAN, HSE06, DD-PBE0, HISS, with the search for lower states, in our DFT code, 2 runs (175 atoms): 46 to 74 s each on one H100."]}